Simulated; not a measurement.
{"formula": "NbRhPd2", "space_group": "P4/mmm", "property": "relaxed structure and formation energy", "method": {"name": "r²SCAN", "program": "dft", "known_error": "On alloys and other crystals with few anions or none in our tests, it missed measured formation enthalpies by 0.05 eV per atom and volumes by 1.5% on average. Its competing phases and elements may have used any of our builds. Put on one zero, their energies agreed within 0.13 meV per atom in nine of ten, but about one magnetic run in fifty ended in another state."}, "notes": ["A learned potential took the relaxation's first steps, and DFT finished it. No distortion of lower symmetry was looked for, except any that an order of spins or orbitals brings, so the crystal may be unstable against one.", "The hull is built from a list of measured and predicted phases of these elements, in the same method. Most of those were relaxed by a learned potential and then loosely by DFT, which in a few left the potential's cell as it was.", "In our tests the cohesive energies of 22 transition metals missed by 0.4 eV per atom on average, and a compound carries its elements' errors in proportion.", "The states at the Fermi level are averaged over about 0.1 eV.", "The formation energy is relative to bcc Nb, fcc Rh and fcc Pd (ferromagnetic in r²SCAN, unlike the real metal; the moments lower that metal by about 10 meV per Pd atom).", "Our list of phases has no other structure of this formula, so none was compared."], "structure": {"cell": {"a": 3.843, "c": 4.061}, "sites": [["Nb", "1a", 0, 0, 0], ["Rh", "1c", 0.5, 0.5, 0], ["Pd", "2e", 0, 0.5, 0.5]], "relaxed_in": "r²SCAN", "before_relaxation": {"source": "a calculated one from the Alexandria database", "space_group": "P4/mmm", "cell": {"a": 3.878, "c": 4.1}, "sites": [["Nb", "1a", 0, 0, 0], ["Rh", "1c", 0.5, 0.5, 0], ["Pd", "2e", 0, 0.5, 0.5]]}}, "values": {"formation_energy_eV_per_atom": -0.444, "energy_above_hull_meV_per_atom": 44, "cohesive_energy_eV_per_atom": 5.46, "band_gap_eV": 0.0, "states_at_fermi_level_per_eV_per_atom": 0.28, "unenhanced_sommerfeld_coefficient_mJ_per_K2_per_mol_of_atoms": 0.67, "density_g_per_cm3": 11.31, "volume_Å3_per_atom": 15.0, "magnetic_order": "none", "dimensions_of_bonding": 3, "is_polar": false, "nearest_neighbours_Å": {"Nb–Rh": 2.72, "Pd–Pd": 2.72}, "neighbours": {"Nb": "4 Rh at 2.72 Å and 8 Pd at 2.80 Å [cuboctahedron]", "Rh": "4 Nb at 2.72 Å and 8 Pd at 2.80 Å [cuboctahedron]", "Pd": "4 Pd at 2.72 Å, 4 Nb at 2.80 Å and 4 Rh at 2.80 Å [cuboctahedron]"}, "shortest_distances_of_other_pairs_Å": {"Nb–Nb": 3.84, "Rh–Rh": 3.84}, "lowest_mixture_of_other_formulas": [{"formula": "NbPd3", "space_group": "Pmmn", "share_of_atoms": 0.667, "formation_energy_eV_per_atom": -0.442, "structure_is_from": "the Materials Project"}, {"formula": "NbRh3", "space_group": "P6_3/mmc", "share_of_atoms": 0.333, "formation_energy_eV_per_atom": -0.582, "structure_is_from": "the Materials Project"}], "energy_above_that_mixture_meV_per_atom": 44}, "notes_on_the_results": {"notes": ["No lower state came from starting with parallel or opposed spins."]}, "run_times": {"relaxation_and_ground_state": ["The learned potential PET-MAD, first guess at the structure, which DFT may not use (4 atoms): 9 s on 4 vCPUs (AMD EPYC).", "r²SCAN single point, 11 runs: from 6 s (4 atoms, 150 k-points, spin-polarised) to 14 s (8 atoms, 384 k-points, spin-polarised, light settings) on 4 vCPUs (AMD EPYC), summing to 1.8 min.", "r²SCAN relaxation (4 atoms, 588 k-points, 4 steps): 7 s on 4 vCPUs (AMD EPYC).", "r²SCAN relaxation (4 atoms, 3,528 k-points, 4 steps): 6 s on 16 vCPUs (AMD EPYC).", "r²SCAN single point with band energies (4 atoms, 686 k-points, bands at 307 k-points): 11 s on 4 vCPUs (AMD EPYC).", "Together these used 10 vCPU-minutes."]}}